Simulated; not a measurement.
{"formula": "YTaIr2Sb2", "space_group": "Pmn2_1", "property": "relaxed structure and formation energy", "method": {"name": "r²SCAN", "program": "our DFT code", "known_error": "On compounds other than oxides and halides in our tests, it missed measured formation enthalpies by 0.06 eV per atom and volumes by 1.6% on average. Its competing phases and elements may have used any of our builds. Put on one zero, their energies agreed within 0.13 meV per atom in nine of ten, but about one magnetic run in fifty ended in another state."}, "notes": ["A learned potential took the relaxation's first steps, and DFT finished it. No distortion of lower symmetry was looked for, except any that an order of spins or orbitals brings, so the crystal may be unstable against one.", "The values with spin–orbit coupling rest on a further run, with no atom moved. All the others leave it out. In our tests on six compounds, our DFT code and VASP differed by 0.01 eV per atom on average in the coupling's effect on the formation energy.", "The hull is built from a list of measured and predicted phases of these elements, in the same method. Most of those were relaxed by a learned potential and then loosely by DFT, which in a few left the potential's cell as it was.", "In our tests the cohesive energies of 22 transition metals missed by 0.4 eV per atom on average, and a compound carries its elements' errors in proportion.", "A label such as Ir1 counts that element's sites, in the structure's order.", "Our list of phases has no other structure of this formula, so none was compared.", "With spin–orbit coupling a gap in r²SCAN is usually too narrow, so it needn't be nearer the real one than the gap without."], "caution": "Some of these results are doubtful; see the notes after them.", "structure": {"cell": {"a": 4.49, "b": 9.041, "c": 6.354}, "sites": [["Y", "2a", 0, 0.1239, 0], ["Ta", "2a", 0, 0.6187, 0.0126], ["Ir", "2a", 0, 0.3914, 0.2748], ["Ir", "2a", 0, 0.8486, 0.2312], ["Sb", "2a", 0, 0.1287, 0.4956], ["Sb", "2a", 0, 0.627, 0.5206]], "relaxed_in": "r²SCAN", "before_relaxation": {"source": "a calculated one from the Open Quantum Materials Database", "space_group": "Pmn2_1", "cell": {"a": 4.512, "b": 9.072, "c": 6.384}, "sites": [["Y", "2a", 0, 0.1247, 0], ["Ta", "2a", 0, 0.6191, 0.0122], ["Ir", "2a", 0, 0.3911, 0.2748], ["Ir", "2a", 0, 0.8504, 0.2319], ["Sb", "2a", 0, 0.1274, 0.4949], ["Sb", "2a", 0, 0.6272, 0.5207]]}}, "values": {"formation_energy_eV_per_atom": -0.873, "energy_above_hull_meV_per_atom": 16, "cohesive_energy_eV_per_atom": 6.11, "band_gap_eV": 1.04, "gap_is_direct": false, "least_direct_gap_eV": 1.37, "density_g_per_cm3": 11.56, "volume_Å3_per_atom": 21.49, "magnetic_order": "none", "formation_energy_with_spin_orbit_eV_per_atom": -0.863, "band_gap_with_spin_orbit_eV": 0.87, "least_direct_gap_with_spin_orbit_eV": 1.22, "dimensions_of_bonding": 3, "is_polar": true, "nearest_neighbours_Å": {"Ta–Ir": 2.5, "Ir–Sb": 2.64, "Y–Ir": 2.83}, "neighbours": {"Y": "4 Ir (2 at 2.83, 1 at 2.89 and 1 at 2.98 Å) and 6 Sb (1 at 3.15, 2 at 3.18 and 3 at 3.20 Å)", "Ta": "4 Ir (1 at 2.50, 1 at 2.65 and 2 at 2.71 Å) and 6 Sb at 3.13 to 3.23 Å", "Ir1": "4 Sb (1 at 2.64, 1 at 2.76 and 2 at 2.77 Å), 3 Ta (1 at 2.65 and 2 at 2.71 Å) and 1 Y at 2.98 Å", "Ir2": "1 Ta at 2.50 Å, 4 Sb (2 at 2.71, 1 at 2.72 and 1 at 3.04 Å) and 3 Y (2 at 2.83 and 1 at 2.89 Å)", "Sb1": "4 Ir (2 at 2.71, 1 at 2.76 and 1 at 3.04 Å), 4 Y (1 at 3.15 and 3 at 3.20 Å) and 2 Ta at 3.20 Å", "Sb2": "4 Ir (1 at 2.64, 1 at 2.72 and 2 at 2.77 Å), 4 Ta (1 at 3.13, 2 at 3.16 and 1 at 3.23 Å) and 2 Y at 3.18 Å"}, "lowest_mixture_of_other_formulas": [{"formula": "Ta4Ir5Sb5", "space_group": "I-4", "share_of_atoms": 0.359, "formation_energy_eV_per_atom": -0.583, "structure_is_from": "OQMD"}, {"formula": "YSb", "space_group": "Fm-3m", "share_of_atoms": 0.333, "formation_energy_eV_per_atom": -1.399, "structure_is_from": "the Materials Project"}, {"formula": "TaIr3", "space_group": "Pm-3m", "share_of_atoms": 0.256, "formation_energy_eV_per_atom": -0.751, "structure_is_from": "the Materials Project"}, {"formula": "IrSb3", "space_group": "Im-3", "share_of_atoms": 0.051, "formation_energy_eV_per_atom": -0.403, "structure_is_from": "the Materials Project"}], "energy_above_that_mixture_meV_per_atom": 16}, "notes_on_the_results": {"notes": ["The formation energy is relative to hcp Y (ferromagnetic in r²SCAN, unlike the real metal; the moments lower that metal by about 40 meV per Y atom), bcc Ta, fcc Ir and rhombohedral Sb.", "No moments survive from a start with parallel spins.", "The band gap is indirect, from the zone-boundary point k = (0, 0.5, 0) to a point near k = (0.43, 0, 0). The least direct gap lies at a point near k = (0, 0.06, 0). Here k is in the reciprocal axes of the conventional cell.", "Without spin–orbit coupling, a narrow gap in r²SCAN of a compound of Sb, Te, Hg or Tl can be too wide as well as too narrow."]}, "run_times": {"relaxation_and_ground_state": ["The learned potential PET-MAD, first guess at the structure, which DFT may not use (12 atoms): 16 s on 4 vCPUs (AMD EPYC).", "Our DFT code, r²SCAN single point, 3 runs (12 atoms): from 11 s (45 k-points) to 26 s (140 k-points) on 4 vCPUs (AMD EPYC), summing to 57 s.", "Our DFT code, r²SCAN relaxation (12 atoms, 36 k-points, 5 steps): 25 s on 4 vCPUs (AMD EPYC).", "Our DFT code, r²SCAN single point with band energies (12 atoms, 36 k-points, bands at 79 k-points): 16 s on 16 vCPUs (AMD EPYC).", "Our DFT code, r²SCAN single point with band energies, 4 runs (12 atoms, 36 k-points): from 13 s (bands at 7 k-points) to 20 s (bands at 27 k-points) on 4 vCPUs (AMD EPYC), summing to 61 s.", "Our DFT code, r²SCAN+SOC single point with band energies, 2 runs (12 atoms, 45 k-points): 16 s (with a search for the band edges over many further k-points) and 21 s (bands at 15 k-points) on 16 vCPUs (AMD EPYC).", "Together these used 25 vCPU-minutes."]}}